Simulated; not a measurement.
{"formula": "Be2SiO4", "space_group": "R-3", "property": "the elastic constants, and the bulk, shear and Young's moduli", "method": {"name": "small strains, starting from the crystal as relaxed in revTPSS", "program": "VASP 6.6.1", "run_in": "revTPSS", "as_run": ["VASP strained the relaxed crystal, in revTPSS."], "in_general": "The cell is strained slightly along each independent direction, its atoms are relaxed, and the elastic constants are read from the stresses, in the ground state's own method and magnetic order. The moduli are Hill's means for a dense polycrystal at 0 K. They say how a perfect crystal gives at first, and nothing of when it yields or breaks. Our DFT code, VASP or ABINIT gives the forces and stresses, and our own scripts fit the constants to them. Outside our DFT code they also relax the atoms, and they correct VASP's stress for its cutoff."}, "notes": ["VASP strained the relaxed crystal, in revTPSS."], "structure": {"cell": {"a": 12.543, "c": 8.273}, "sites": [["Be", "18f", 0.0163, 0.2104, 0.4155], ["Be", "18f", 0.0182, 0.2122, 0.0845], ["Si", "18f", 0.0166, 0.2123, 0.7499], ["O", "18f", 0.0004, 0.6675, 0.5834], ["O", "18f", 0.0874, 0.2092, 0.5845], ["O", "18f", 0.0888, 0.2097, 0.2497], ["O", "18f", 0.0886, 0.2104, 0.9154]], "relaxed_in": "revTPSS", "starting_structure": "a measured one from the Crystallography Open Database"}, "values": {"bulk_modulus_in_GPa": 179, "shear_modulus_in_GPa": 96, "Young's_modulus_in_GPa": 244}, "notes_on_the_results": {"notes": ["Elastic constants in GPa (atoms relaxed under strains of about 1%, x along a and y in the plane of a and b): C₁₁ = 313, C₁₂ = 133, C₁₃ = 85.8, C₃₃ = 379, C₄₄ = 82.7, C₁₄ = 0.2, C₁₅ = 0.0.", "A polycrystal, by Hill's mean: bulk modulus 179 GPa, shear modulus 95.9 GPa, Young's modulus 244 GPa, Poisson's ratio 0.27."]}, "run_times": {"this_calculation": ["The learned potential PET-OMat, finite-difference Hessian to precondition DFT's relaxation, 5 runs (42 atoms): 11 to 28 s each on 4 vCPUs (AMD EPYC), summing to 1.9 min.", "VASP, revTPSS relaxation in a fixed cell for the elastic constants, 4 runs (42 atoms, 4×4×4 k-mesh, 3 steps): 7.2 to 9.2 min each on 32 vCPUs (Intel Xeon), summing to 33 min.", "VASP, revTPSS relaxation in a fixed cell for the elastic constants (42 atoms, 4×4×4 k-mesh, 2 steps): 4.1 min on 16 vCPUs (Intel Xeon).", "Together these used 19 vCPU-hours."]}}